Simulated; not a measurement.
{"formula": "CeGdH2Cl4", "space_group": "P-6m2", "property": "refractive index and optical absorption", "method": {"name": "r²SCAN+rVV10 by independent particles, moved to HSE06's gap, without excitons, local fields, phonons or spin–orbit coupling", "program": "dft", "known_error": "We have no test on magnets, and in our tests on 54 other crystals with direct gaps over 1.2 eV, it missed the refractive index measured below the gap by 3% on average."}, "notes": ["Spin–orbit coupling, which is left out, splits a partly filled f shell, and may change the gap and this spectrum markedly.", "The onsets share the error of HSE06's gap. We have no test on such magnets, and in our tests on 44 magnetic insulators of 3d metals HSE06 missed the measured gap by 0.7 eV on average.", "The remaining notes are on the crystal's structure and ground state.", "r²SCAN leaves the 4f electron of trivalent Ce at the Fermi level, which can make an insulator a metal. A partly filled 4f shell has several states in r²SCAN, and a calculation can end in one that is up to 0.1 eV per atom above the lowest.", "r²SCAN+rVV10 can choose the wrong magnetic order, or give one to a crystal that really has none."], "caution": "Some of these results are doubtful; see the notes after them.", "values": {"refractive_index_at_long_wavelengths": 1.81, "electronic_permittivity": 3.28, "refractive_index_at_589_nm": 1.83, "refractive_index_at_589_nm_by_polarisation": {"across c": 1.87, "along c": 1.76}, "birefringence_at_long_wavelengths": 0.108, "birefringence_at_589_nm": 0.117, "abbe_number": 51, "onset_of_direct_absorption_at_1_per_μm_eV": 4.26, "onset_above_band_gap_eV": 0.06, "onset_of_direct_absorption_at_10_per_μm_eV": 4.3, "direct_absorption_at_589_nm_per_μm": 0, "efficiency_of_an_ideal_solar_cell_0.5_μm_thick_by_direct_absorption_percent": 0.0}, "structure": {"cell": {"a": 3.876, "c": 12.907}, "sites": [["Ce", "1a", 0, 0, 0], ["Gd", "1b", 0, 0, 0.5], ["H", "1c", "1/3", "2/3", 0], ["H", "1f", "2/3", "1/3", 0.5], ["Cl", "2h", "1/3", "2/3", 0.3661], ["Cl", "2i", "2/3", "1/3", 0.14]], "relaxed_in": "r²SCAN+rVV10", "starting_structure": "a calculated one from the Open Quantum Materials Database"}, "ground_state": {"method": "r²SCAN+rVV10", "program": "dft", "energy_above_hull_meV_per_atom": 14, "magnetic_order": "antiferromagnetic"}, "notes_on_the_results": {"notes": ["Every transition is moved up by 3.35 eV, which makes the least direct gap 4.21 eV, as in HSE06. The band gap in HSE06 is 4.19 eV, and without phonons nothing is absorbed between the two.", "The transition across r²SCAN+rVV10's least direct gap is weak: its Kane energy 2|p|²/m is 0.01 eV, as a mean over polarisations (0.02 across c and 0.00 along c). No transition at that point up to 3.0 eV higher has a mean Kane energy of 1 eV. But absorption is strong just above that gap, so the transition across the least direct gap doesn't describe the edge.", "Some polarisation reaches 1 per μm at 4.25 eV, and each has done so by 5.00 eV. But they don't all reach it at once until 7.00 eV. By axis, it is first reached at 4.25 eV across c and 5.00 eV along c.", "Up to 11 eV, the mean ε₂, smoothed by 0.1 eV, has 5 peaks, of which the lowest in energy and the most prominent are 0.49 at 4.3 eV, 1.3 at 7.4 eV, 2.8 at 8.4 eV and 3.6 at 9.0 eV.", "The shift exceeds the gap that it corrects, so the strength of the absorption near the edge is uncertain. Where that absorption is strong, the index is uncertain too, even at long wavelengths. In a magnet one shift for all transitions is crude, and those within an ion's own shell, which colour many such crystals, are missing. Its magnetic order, with its orbitals, has less symmetry than the given structure, and so adds to any difference between polarisations. Domains, or warmth, would average that part out. Local fields would lower the index and the absorption most for light polarised perpendicular to its layers. In our tests on four layered semiconductors, that index less the one within the layers was 0.2 to 0.6 too high, so a large birefringence may be half the real one, and a small one many times too small or of the wrong sign. r²SCAN+rVV10 misplaces the f levels of Ce and Gd, so the transitions from or to them are unreliable.", "The order of its spins splits polarisations that the given structure makes alike, so the spread of the onsets is unsure, and the birefringence may owe something to that order.", "The remaining notes are on the crystal's structure and ground state.", "Beside the open 4f shell of trivalent Ce, the gap in r²SCAN+rVV10 usually opens at the 4f levels, and one of this size was typically a third of HSE06's in our tests."]}, "run_times": {"this_property": ["HSE06 single point with band energies (32 atoms, 12 k-points, bands at 7 k-points, spin-polarised): 34 min on 32 vCPUs (AMD EPYC).", "r²SCAN+rVV10 single point with independent-particle optics, 2 runs (32 atoms, 72 k-points, spin-polarised): 2.3 min (1 k-point for the optics, 141 empty bands) and 64 min (223 empty bands, k·p interpolation between the k-points) on 16 vCPUs.", "Together these used 36 vCPU-hours."]}}